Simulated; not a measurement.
{"formula": "SrCa2MgF8", "space_group": "P2/m", "property": "dielectric response", "method": {"name": "r²SCAN perturbation theory, at 0 K", "program": "dft", "known_error": "In our tests against measurements, in r²SCAN, electronic permittivities of main-group and closed-shell compounds were typically 4% too high (65 crystals), and static ones under 20 were 4% off (85, mostly measured at room temperature)."}, "notes": ["The indices and the reflectance, at normal incidence, hold well below the gap and above the vibrations, and the polarisability is by Clausius and Mossotti's relation. A single permittivity is a mean over directions, and the single index and the reflectance follow from the mean electronic permittivity. The principal indices are listed lowest first, and the birefringence is their spread.", "Tensors have x along a and y in the plane of a and b, and a Born tensor is that of the atom at its site's listed position, with a row for each direction of the field. An element's sites are numbered in the structure's order.", "The listed frequencies are harmonic, at Γ and transverse, with each degenerate set given once. Stability away from Γ wasn't calculated.", "The remaining notes are on the crystal's structure and ground state.", "The gap of a halide in r²SCAN is typically 25 to 35% too narrow, by our tests."], "values": {"static_permittivity": 11.5, "electronic_permittivity": 2.17, "ionic_permittivity": 9.37, "refractive_index": 1.47, "principal_refractive_indices": [1.469, 1.47, 1.476], "birefringence": 0.006, "reflectance_below_the_gap": 0.036, "electronic_polarisability_Å3_per_formula_unit": 10.7, "static_permittivity_tensor": [[18.7, 0, -2.5], [0, 7.19, 0], [-2.5, 0, 8.69]], "electronic_permittivity_tensor": [[2.16, 0, 0], [0, 2.18, 0], [0, 0, 2.16]], "born_charges_e": [{"site": "Sr", "mean": 2.4, "tensor": [[2.46, 0, -0.01], [0, 2.39, 0], [0.01, 0, 2.35]]}, {"site": "Ca", "mean": 2.33, "tensor": [[2.3, 0, -0.01], [0, 2.39, 0], [-0.02, 0, 2.32]]}, {"site": "Mg", "mean": 2.15, "tensor": [[2.08, 0, 0.03], [0, 2.17, 0], [0.05, 0, 2.21]]}, {"site": "F1", "mean": -1.19, "tensor": [[-1.22, 0, -0.02], [0, -1.17, 0], [-0.02, 0, -1.17]]}, {"site": "F2", "mean": -1.13, "tensor": [[-1.04, 0, -0.07], [0, -1.21, 0], [-0.07, 0, -1.16]]}, {"site": "F3", "mean": -1.14, "tensor": [[-1.15, 0, 0.04], [0, -1.14, 0.03], [0.04, 0.04, -1.13]]}], "infrared_active_frequencies_cm-1": [57, 119, 146, 159, 164, 200, 222, 245, 252, 259, 264, 281, 312, 333, 345, 356, 371, 410], "permittivity_that_each_adds": [3.77, 0.11, 0.01, 0.71, 0.15, 1.04, 0.59, 0.21, 0.09, 0.35, 1.12, 0.92, 0.12, 0.02, 0.03, 0.01, 0.04, 0.07], "other_optical_frequencies_cm-1": [99, 140, 141, 195, 218, 247, 261, 278, 280, 311, 352, 352, 360, 407, 415], "highest_polar_longitudinal_frequency_cm-1": 497}, "structure": {"cell": {"a": 3.954, "b": 7.514, "c": 5.381, "beta": 94.02}, "sites": [["Sr", "1a", 0, 0, 0], ["Ca", "2l", 0.5, 0.2653, 0.5], ["Mg", "1b", 0, 0.5, 0], ["F", "2m", 0.4894, 0, 0.7348], ["F", "2n", 0.4453, 0.5, 0.2298], ["F", "4o", 0.0318, 0.2783, 0.7549]], "relaxed_in": "r²SCAN", "starting_structure": "a calculated one from the Alexandria database"}, "ground_state": {"method": "r²SCAN", "program": "dft", "energy_above_hull_meV_per_atom": 81, "magnetic_order": "none"}, "notes_on_the_results": {"notes": ["Of the 9.37 that the ions add to the mean permittivity, 3.77 comes from the vibration at 57 cm⁻¹ (kinetic energy 74% F and 24% Mg), 1.12 from that at 264 cm⁻¹ (60% F and 37% Ca) and 1.04 from that at 200 cm⁻¹ (46% Ca and 45% F). The polar vibrations' mean frequency, weighted by what each adds and taken over inverse squares, is 86 cm⁻¹.", "The lowest optical vibration's kinetic energy is 74% F and 24% Mg, and the highest one's 73% F and 27% Ca.", "The structure's symmetry forbids piezoelectricity."]}, "run_times": {"this_property": ["r²SCAN DFPT Γ-point phonons, permittivity and Born charges with their ground state (12 atoms, 60 k-points, further k-points of its own for the field's response): 26 s on 16 vCPUs (Intel Xeon)."]}}